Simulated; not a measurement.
{"formula": "K2Li2PaTe4", "space_group": "C2/m", "property": "refractive index and optical absorption", "method": {"name": "r²SCAN+rVV10 by independent particles, moved to HSE06's gap, without excitons, local fields, phonons or spin–orbit coupling", "program": "dft", "known_error": "We have no test on magnets, and in our tests on 54 other crystals with direct gaps over 1.2 eV, it missed the refractive index measured below the gap by 3% on average."}, "notes": ["Spin–orbit coupling, which is left out, splits a partly filled f shell, and may change the gap and this spectrum markedly.", "The onsets share the error of HSE06's gap. We have no test on such magnets, and in our tests on four magnetic dioxides of actinides HSE06 missed the measured gap by 0.3 eV on average.", "The remaining notes are on the crystal's structure and ground state.", "Few compounds of Pa have been made, so a missing competing phase is likelier than usual.", "A partly filled 5f shell has several states in r²SCAN, and a calculation can end in one that is up to 0.1 eV per atom above the lowest, with another gap and another ranking of the magnetic orders.", "With moments on an open 5f shell, the gap in r²SCAN+rVV10 was typically one to two thirds of HSE06's in our tests, both without spin–orbit coupling, which may narrow them.", "With spin–orbit coupling a gap in r²SCAN+rVV10 is usually too narrow, so it needn't be nearer the real one than the gap without.", "r²SCAN+rVV10 can choose the wrong magnetic order, or give one to a crystal that really has none."], "caution": "Some of these results are doubtful; see the notes after them.", "values": {"refractive_index_at_long_wavelengths": 2.28, "electronic_permittivity": 5.2, "refractive_index_at_589_nm": 2.43, "refractive_index_at_589_nm_by_polarisation": {"at 10° from c": 2.37, "nearly perpendicular to the bc plane": 2.45, "along b": 2.48}, "birefringence_at_long_wavelengths": 0.084, "birefringence_at_589_nm": 0.108, "abbe_number": null, "onset_of_direct_absorption_at_1_per_μm_eV": 2.97, "onset_above_band_gap_eV": 0.85, "onset_of_direct_absorption_at_10_per_μm_eV": 3.46, "direct_absorption_at_589_nm_per_μm": 0, "efficiency_of_an_ideal_solar_cell_0.5_μm_thick_by_direct_absorption_percent": 6.4}, "structure": {"cell": {"a": 16.434, "b": 4.534, "c": 8.285, "beta": 110.71}, "sites": [["K", "4i", 0.1373, 0, 0.5639], ["Li", "4i", 0.317, 0, 0.0095], ["Pa", "2a", 0, 0, 0], ["Te", "4i", 0.1994, 0, 0.1876], ["Te", "4i", 0.4851, 0, 0.2452]], "relaxed_in": "r²SCAN+rVV10", "starting_structure": "a calculated one from the Alexandria database"}, "ground_state": {"method": "r²SCAN+rVV10", "program": "dft", "energy_above_hull_meV_per_atom": 0, "magnetic_order": "antiferromagnetic"}, "notes_on_the_results": {"notes": ["Every transition is moved up by 1.27 eV, which makes the least direct gap 2.12 eV, as in HSE06. That is also its band gap.", "The transition across r²SCAN+rVV10's least direct gap is forbidden or nearly so: its Kane energy 2|p|²/m is under 0.01 eV. The first transition at that point whose mean Kane energy is 1 eV or more lies 2.33 eV higher.", "Direct absorption that is under 1 per μm, but can still matter in a thick piece, begins at the least direct gap of 2.12 eV.", "Some polarisation reaches 1 per μm at 2.53 eV, and each has done so by 3.05 eV. But they don't all reach it at once until 3.23 eV.", "Up to 9 eV, the mean ε₂, smoothed by 0.1 eV, has peaks of 6.7 at 5.0 eV and 8.5 at 7.0 eV.", "The mean index rises by 0.1359 from 656 to 486 nm, for an Abbe number of 10.5, which doesn't count, since the crystal absorbs at or near those wavelengths.", "Sunlight (AM1.5G) offers 12.1 mA/cm² above the band gap of 2.12 eV, of which a film 500 nm thick on a mirror, with no reflection at its front, absorbs 3.9. With only the radiative loss of a perfect absorber with that gap, a film's efficiency would be 6.4%. That is as uncertain as the absorption near the edge.", "The shift exceeds the gap that it corrects, so the strength of the absorption near the edge is uncertain. Where that absorption is strong, the index is uncertain too, even at long wavelengths. In a magnet one shift for all transitions is crude, and those within an ion's own shell, which colour many such crystals, are missing. With Pa, spin–orbit coupling could lower the edge by anything from almost nothing to about 1.2 eV, and no value from this spectrum is corrected for that. If p, d or f levels of Pa and Te form a band edge, spin–orbit coupling mixes them, which can brighten a weak or forbidden transition, though not one that parity forbids, and can shrink the spread between polarisations. r²SCAN+rVV10 misplaces the f levels of Pa, so the transitions from or to them are unreliable.", "The remaining notes are on the crystal's structure and ground state.", "The ground state's moments on protactinium are the spins alone, without the orbital moments that spin–orbit coupling brings. The real moments on protactinium, and their order, may be quite different, or they may vanish."]}, "run_times": {"this_property": ["HSE06 single point with band energies, 2 runs (18 atoms, 18 k-points, bands at 8 k-points, spin-polarised): 7.6 to 12 min each on 32 vCPUs.", "PBEsol+U single point, 2 runs (18 atoms, 8 k-points, spin-polarised): 49 s to 6.1 min each on 4 vCPUs (Intel Xeon).", "PBEsol+U search for the lowest filling of the orbitals (18 atoms, 8 k-points, spin-polarised, light settings): 10 min on 4 vCPUs (Intel Xeon).", "r²SCAN+rVV10 single point with independent-particle optics, 2 runs (18 atoms, 64 k-points, spin-polarised): 3.8 min (1 k-point for the optics, 54 empty bands) and 42 min (124 empty bands, k·p interpolation between the k-points) on 16 vCPUs.", "Together these used 24 vCPU-hours."]}}